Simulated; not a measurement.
{"subject": "Segregation of O as an interstitial to the (211) twin boundary of CuAl2 (θ phase)", "series": ["Guests as interstitials at the (211) twin boundary of CuAl2 (θ phase), in which the guest changes", "O as an interstitial at the grain boundaries of CuAl2 (θ phase), in which the boundary changes"], "method": "Plane-wave PAW r²SCAN, at a cutoff of 540 eV, with no spin–orbit coupling, zero-point energy or entropy. The periodic cell has 144 sites and one guest for every 0.74 nm² of the boundary, 8.4 Å from its images. Its size is fixed, and its second boundary, whose atoms are held, is 14.1 Å away. The learned potential PET-MAD proposed forms at the boundary from 66 starts. r²SCAN relaxed 6 of those forms, mostly the likeliest to be lowest. The perfect crystal, in a cell of 96 sites, was searched likewise. Throughout, the perfect crystal included, the guest is an added atom. It may prefer another sort of site, which isn't compared here. A guest beside a vacancy wasn't tried, and a large one may lie lower there. Relaxations ran to 0.015 eV/Å, looser than the program's default, on 5 k-points with a Gaussian smearing of 0.25 eV. Each energy is a single point on 27 k-points, at a smearing of 0.15 eV, with a search for lower electronic states, extrapolated to no smearing. In those the program solves a few k-points and interpolates to the rest, which isn't its default, and the search's trials take a coarser mesh. The other cells' meshes are about as dense. The other methods are such single points on r²SCAN's lowest structures, scaled to their own volume of CuAl2: PBEsol (510 eV, lengths × 1.0011) and RPBE (510 eV, lengths × 1.0199). Neighbours are an element's atoms up to 1.25 times as far as its nearest. A Bader charge is left out where the program warned that the basins are ill-defined. A segregation energy is a form's energy less that of the guest's lowest form in the perfect crystal, so a negative one means that the boundary binds it. Whether the guest would dissolve or precipitate isn't tested.", "known_errors": "In our tests on 6 cases in conducting compounds, twice the area moved the lowest segregation energy by 0.03 eV on average (3% of the mean size, and at most 0.05 eV), and the change in the work of separation by 0.02 eV on average (2% of the mean size, and at most 0.03 eV). Harder searches on other potentials found a form over 0.05 eV lower, in the bulk or at the boundary, in 1 of 20 random cases, and on the faces in 1 of 20. The wider cells were of NiAl, RuAl and TiN, the searches were in those, ZrN and TaN, and neither had a silicide or an antisite. An added guest in a conducting compound has many forms. ", "lab_check": "Too few measurements could be compared to pass or fail our segregation energies in conducting compounds. Against the only one, a loosely measured free energy in NiAl, r²SCAN bound the guest too strongly, by 438% of the measured size.", "clean_boundary": {"method": "r²SCAN", "crystal": "θ phase", "disorientation_deg": 68.16, "energy_J_m2": 0.283, "excess_volume_A": -0.0, "work_of_separation_J_m2": 2.2, "roomiest_hole_radius_A": 2.11, "roomiest_hole_radius_in_the_bulk_A": 1.85, "repeat_in_coincidence_cells": 1, "found_by": "A search of 873 trials on interatomic potentials, ranked by the learned PET-MAD, varied the grains' slide, the boundary's number of atoms and its repeat, at the crystal's composition. r²SCAN relaxed the lowest candidates, and this is the lowest of those that ended soundly, or the simplest that ties with it."}, "in_the_perfect_crystal": [{"form": "interstitial", "r²SCAN": {"nearest_site_of_the_clean_cell_A": 1.81, "guest_to_neighbours_A": {"Al": [1.92, 1.92, 1.92, 1.92]}, "guest_Voronoi_volume_A3": 10.5, "largest_move_of_the_host_A": 0.2}}], "at_the_boundary": [{"form": "interstitial, 0.4 Å from the plane", "such_places_per_nm2": 2.71, "r²SCAN": {"nearest_site_of_the_clean_cell_A": 1.6, "guest_to_neighbours_A": {"Al": [1.85, 1.87, 1.89, 2.03]}, "guest_Voronoi_volume_A3": 11.0, "largest_move_of_the_host_A": 0.28, "segregation_energy_eV": -0.4}}, {"form": "interstitial, 1.6 Å from the plane", "such_places_per_nm2": 2.71, "r²SCAN": {"nearest_site_of_the_clean_cell_A": 1.67, "guest_to_neighbours_A": {"Al": [1.87, 1.89, 1.93, 1.95]}, "guest_Voronoi_volume_A3": 10.7, "largest_move_of_the_host_A": 0.25, "segregation_energy_eV": -0.02}}, {"form": "interstitial, 4.2 Å from the plane", "such_places_per_nm2": 2.71, "r²SCAN": {"nearest_site_of_the_clean_cell_A": 1.74, "guest_to_neighbours_A": {"Al": [1.9, 1.91, 1.92, 1.93]}, "guest_Voronoi_volume_A3": 10.5, "largest_move_of_the_host_A": 0.23, "segregation_energy_eV": 0.08}}, {"form": "interstitial, 3.1 Å from the plane", "such_places_per_nm2": 2.71, "r²SCAN": {"nearest_site_of_the_clean_cell_A": 1.73, "guest_to_neighbours_A": {"Al": [1.89, 1.9, 1.9, 1.94]}, "guest_Voronoi_volume_A3": 10.5, "largest_move_of_the_host_A": 0.22, "segregation_energy_eV": 0.11}}, {"form": "interstitial, 4.0 Å from the plane", "such_places_per_nm2": 2.71, "r²SCAN": {"nearest_site_of_the_clean_cell_A": 1.78, "guest_to_neighbours_A": {"Al": [1.91, 1.91, 1.91, 1.92]}, "guest_Voronoi_volume_A3": 10.4, "largest_move_of_the_host_A": 0.24, "segregation_energy_eV": 0.14}}, {"form": "interstitial, 1.9 Å from the plane", "such_places_per_nm2": 2.71, "r²SCAN": {"nearest_site_of_the_clean_cell_A": 1.55, "guest_to_neighbours_A": {"Al": [1.84, 1.91, 1.92, 1.93]}, "guest_Voronoi_volume_A3": 10.5, "largest_move_of_the_host_A": 0.44, "segregation_energy_eV": 0.17}}], "lowest_form": {"segregation_energy_eV": {"r²SCAN": -0.4, "PBEsol": -0.41, "RPBE": -0.39}, "agreement": "The methods agree on the sign. In r²SCAN, PBEsol and RPBE the boundary binds the guest. They span 0.02 eV, or 5% of the largest."}, "cohesion": {"method": "The cell is parted at the weakest cut that was found for the clean boundary (others may be as weak) by 13 Å of vacuum, with a dipole correction, and relaxed. The change in the work of separation is the guest's energy on the faces less that in its lowest form at the boundary (Rice and Wang's measure), so a positive one strengthens it and a negative one embrittles it. This is ideal brittle parting, with no plasticity, and it matters only as far as the guest gathers there. r²SCAN relaxed 3 of the potential's forms on the faces.", "lab_check": "Too few measurements could be compared to pass or fail our changes to cohesion in conducting compounds. r²SCAN had the right sign for 0 of 2 guests that mechanical tests find to strengthen NiAl's boundaries, or for 2 of 2 with the guest left where the cut finds it. No other compound was checked.", "with_the_guest_in_its_lowest_form_on_or_just_under_either_face": {"form": "added, 0.3 Å beyond the outermost plane of a face that ends in Al and Cu", "r²SCAN": {"guest_to_neighbours_A": {"Al": [1.79, 1.83, 1.88]}, "largest_move_of_the_host_A": 0.29, "guest_Bader_charge_e": -1.83, "change_in_work_function_eV": 0.02, "segregation_energy_eV": -0.6}, "change_in_work_of_separation_eV_per_guest": {"r²SCAN": -0.2, "PBEsol": -0.24, "RPBE": -0.32}, "at_this_coverage": {"r²SCAN": {"J_m2": -0.04, "percent_of_the_clean_work": -2.0}}, "agreement": "The methods agree on the sign. In r²SCAN, PBEsol and RPBE it lowers the work of separation of the boundary. They span 0.12 eV, or 38% of the largest."}, "with_the_guest_left_where_that_cut_finds_it": "the same form"}, "structure": {"about": "The lowest form at the boundary, relaxed in r²SCAN, in Å, from the guest outwards. The boundary is normal to z.", "cell": [[6.84, -4.802, 0.0], [1.689, 9.603, 0.0], [0.0, 0.0, 28.107]], "atoms": "O 0.00 0.00 0.00; Al 1.37 0.72 -1.02; Al -0.48 -1.79 -0.21; Al -0.30 -0.02 1.86; Al -1.63 1.03 -0.63; Cu -2.59 -1.00 1.17; Cu -2.64 -1.17 -1.33; Cu -0.26 2.12 -2.42; Al 2.19 1.97 1.47; Al 0.50 3.24 -0.33; Cu -0.16 2.43 2.27; Al -1.13 -0.22 -3.13; Cu -0.99 -2.39 2.26; Al 2.83 -1.92 -0.62; Al 1.35 -2.91 1.44; Al -2.61 1.53 1.89; Cu 3.56 0.45 -0.02; Al 2.84 -0.70 2.13; Al 1.28 -1.84 -2.89; Cu -1.09 -2.69 -2.39; Cu 1.24 0.64 -3.53; Cu 1.30 0.87 3.47; Cu -1.78 3.61 -1.32; Cu -1.66 3.88 1.13; Al 0.42 -4.27 -0.98; Al 0.49 -1.45 4.15; Al 3.62 0.36 -2.64; Al -2.53 -0.89 3.70; Al 2.12 2.99 -2.90; Al -1.02 1.25 4.45; Al -2.61 2.48 -3.39; Al 0.65 4.78 1.78; Cu 2.76 -4.34 -0.05; Cu 0.47 -3.92 3.50; Al -3.45 -2.32 -3.38; Al -0.26 2.19 -4.96; Cu 0.40 -4.15 -3.55; Cu 2.83 -0.58 4.67; Al 1.31 3.36 4.15; Cu 2.73 -0.79 -4.74; Al -0.25 4.59 -3.10; Al -1.67 3.91 3.70; Al -1.10 -2.62 -4.94; Al 0.39 -0.48 -5.68; Al 3.62 1.75 4.12; Al 2.80 -3.06 4.10; Al 2.73 -4.44 -2.63; Al -2.63 0.07 -5.30; Al -1.85 -3.55 4.45; Al -0.94 5.90 -0.69; Al 1.97 -5.51 2.14; Al 2.73 1.67 -5.35; Al 1.33 0.95 6.03; Al 1.89 -3.12 -5.34; Al -1.01 -1.19 6.37; Al -1.76 6.30 1.93; Cu -2.51 2.77 5.84; Cu -2.61 2.54 -5.92; Al 1.97 -6.71 -0.61; Cu -3.35 -2.04 5.84; Cu -1.01 1.29 7.00; Al 0.49 -3.85 6.05; Cu -3.45 -2.27 -5.91; Cu -1.11 1.06 -7.08; Al 1.23 4.32 -5.69; Al 1.98 -1.72 6.79; Al -3.36 0.43 6.49; Al -0.17 3.62 6.37; Al -1.77 4.86 -5.29; Cu 1.98 -5.39 4.69; Cu 1.88 -5.60 -4.75; Al 2.74 -0.72 -7.29; Al 1.24 1.92 -7.58; Al 2.82 3.07 6.79; Cu -1.85 -3.51 7.00; Al -1.95 -1.26 -7.71; Al 0.41 -2.88 -7.57; Cu 0.49 -0.18 8.16; Cu -1.95 -3.73 -7.08; Cu 0.38 -0.42 -8.24; Al -1.10 3.54 -7.71; Al -2.52 5.23 6.49; Al -3.45 1.39 -8.03; Al 0.50 2.29 8.78; Al -0.34 -2.51 8.78; Al 2.84 0.68 8.73; Al -2.50 2.84 8.39; Al -3.34 -1.96 8.39; Al -1.85 0.17 9.13; Al 1.90 -5.53 -7.30; Cu 1.23 4.39 -8.24; Cu -0.36 -4.98 8.17; Cu 2.00 -1.65 9.33; Al -1.11 1.08 -9.63; Cu 1.89 -1.87 -9.40; Al 1.99 -4.12 8.73; Al 1.94 0.60 -9.96; Cu 2.74 2.93 -9.40; Cu 2.84 3.15 9.33; Al -1.01 4.98 9.13; Al -2.61 6.20 -8.03; Al -0.46 -1.57 -10.37; Al -1.96 -3.72 -9.63; Al -3.44 -1.01 -9.93; Al 0.51 -0.12 10.69; Al 1.09 -4.20 -9.96; Al 0.39 3.23 -10.37; Al -2.60 3.79 -9.93; Cu -3.35 1.71 10.54; Cu -3.42 1.47 -10.58; Al -1.01 2.59 10.98; Al -1.86 -2.21 10.97; Al 3.46 -0.62 11.18; Al -0.34 -4.92 10.69; Al 2.00 1.98 11.46; Cu -1.84 0.27 11.68; Al 1.16 -2.82 11.46; Cu -1.96 -0.08 -11.81; Al 0.47 0.81 -12.14; Al 1.89 -1.75 -11.93; Cu -2.58 6.27 -10.58; Al 2.74 3.06 -11.93; Cu -2.51 6.51 10.54; Al -1.92 2.36 -12.32; Al 2.61 -5.42 11.19; Cu -1.00 5.07 11.68; Cu -1.12 4.73 -11.81; Al -0.37 -3.99 -12.14; Cu -0.32 -1.28 12.74; Al -2.77 -2.44 -12.32; Cu -0.45 -1.55 -12.92; Al 3.39 0.43 -12.62; Cu 0.52 3.52 12.74; Cu 0.40 3.26 -12.92; Al -0.35 1.26 13.40; Al 2.55 -4.38 -12.62; Al 1.91 -0.54 13.45; Al -3.32 1.85 13.12; Al -1.20 -3.54 13.40; Al -2.57 -0.80 13.75; Cu 2.02 1.89 14.02; Cu 1.18 -2.91 14.02; Al -1.73 4.00 13.75; Al 1.07 -5.34 13.45; Al -2.48 6.65 13.12"}, "run_times": ["relaxations with the learned potential PET-MAD, which propose the guest's sites, 3 runs (96 to 144 atoms): 210 to 394 s each on 16 vCPUs (AMD EPYC).", "r²SCAN relaxation, 16 runs (96 to 145 atoms): 90 to 446 s each on 8 vCPUs (AMD EPYC).", "r²SCAN single point, with a search for lower electronic states, in the DFT code, 2 runs (96 to 97 atoms): 303 to 489 s each on 8 vCPUs (AMD EPYC).", "PBEsol stresses of the perfect crystal, for its lattice, in the DFT code (6 atoms): 51 s on 16 vCPUs (AMD EPYC).", "PBEsol single point, with a search for lower electronic states, in the DFT code, 2 runs (96 to 97 atoms): 140 to 204 s each on 8 vCPUs (AMD EPYC).", "RPBE stresses of the perfect crystal, for its lattice, in the DFT code (6 atoms): 49 s on 16 vCPUs (AMD EPYC).", "RPBE single point, with a search for lower electronic states, in the DFT code, 2 runs (96 to 97 atoms): 136 to 281 s each on 8 vCPUs (AMD EPYC).", "r²SCAN single point, with a search for lower electronic states, in the DFT code, 3 runs (144 to 145 atoms): 36 to 41 s each on one H100.", "r²SCAN single point, with a search for lower electronic states, in the DFT code, 6 runs (144 to 145 atoms): 35 to 52 s each on one H200.", "PBEsol single point, with a search for lower electronic states, in the DFT code, 2 runs (145 atoms): 23 to 31 s each on one H200.", "PBEsol single point, with a search for lower electronic states, in the DFT code, 2 runs (144 atoms): 24 to 31 s each on one H100.", "RPBE single point, with a search for lower electronic states, in the DFT code, 4 runs (144 to 145 atoms): 22 to 32 s each on one H100."]}